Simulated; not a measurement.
{"formula": "TlSbCl4", "space_group": "P2_1/c", "property": "relaxed structure and formation energy", "method": {"name": "r²SCAN+rVV10", "program": "our DFT code"}, "notes": ["The values with spin–orbit coupling rest on a further run, with no atom moved. All the others leave it out. In our tests on six compounds, our DFT code and VASP differed by 0.01 eV per atom on average in the coupling's effect on the formation energy.", "The hull is built from a list of measured and predicted phases of these elements, in the same method. Most of those were relaxed by a learned potential and then loosely by DFT, which in a few left the potential's cell as it was.", "Without spin–orbit coupling, which lowers free atoms of Tl, Pb, Bi and Po, the cohesive energy is too high.", "A label such as Cl1 counts that element's sites, in the structure's order.", "The formation energy is relative to hcp Tl, rhombohedral Sb and Cl₂ molecules.", "Without spin–orbit coupling, the gap in r²SCAN+rVV10 of a halide of Tl or Pb is typically about 10% too narrow.", "With spin–orbit coupling a gap in r²SCAN+rVV10 is usually too narrow, so it needn't be nearer the real one than the gap without."], "caution": "Some of these results are doubtful; see the notes after them.", "values": {"formation_energy_eV_per_atom": -1.147, "energy_above_hull_meV_per_atom": 6, "cohesive_energy_eV_per_atom": 2.88, "band_gap_eV": 3.41, "gap_is_direct": false, "least_direct_gap_eV": 3.58, "density_g_per_cm3": 4.6, "volume_Å3_per_atom": 28.14, "magnetic_order": "none", "formation_energy_with_spin_orbit_eV_per_atom": -1.11, "band_gap_with_spin_orbit_eV": 3.28, "least_direct_gap_with_spin_orbit_eV": 3.45, "dimensions_of_bonding": 3, "is_polar": false, "nearest_neighbours_Å": {"Sb–Cl": 2.4, "Tl–Cl": 3.16}, "neighbours": {"Tl": "9 Cl at 3.16 to 3.71 Å [1 more Cl at 4.04 Å]", "Sb": "5 Cl (4 at 2.40 to 2.68 and 1 at 3.22 Å) [1 more Cl at 3.34 Å]", "Cl1": "1 Sb at 2.60 Å and 4 Tl at 3.16 to 3.71 Å", "Cl2": "1 Sb at 2.42 Å and 2 Tl at 3.18 and 3.48 Å", "Cl3": "1 Sb at 2.40 Å and 1 Tl at 3.23 Å (Sb–Cl–Tl 103°)", "Cl4": "2 Sb at 2.68 and 3.22 Å and 2 Tl at 3.26 and 3.35 Å"}, "lowest_mixture_of_other_formulas": [{"formula": "Tl2SbCl5", "space_group": "P2_1/c", "share_of_atoms": 0.667, "formation_energy_eV_per_atom": -1.181, "structure_is_by_analogy": true}, {"formula": "SbCl3", "space_group": "Pnma", "share_of_atoms": 0.333, "formation_energy_eV_per_atom": -1.099, "structure_is_from": "the Materials Project"}], "energy_above_that_mixture_meV_per_atom": 6}, "structure": {"cell": {"a": 8.778, "b": 8.488, "c": 9.219, "beta": 100.53}, "sites": [["Tl", "4e", 0.1119, 0.2494, 0.5264], ["Sb", "4e", 0.3564, 0.6699, 0.2416], ["Cl", "4e", 0.0778, 0.5691, 0.2476], ["Cl", "4e", 0.2428, 0.5879, 0.6333], ["Cl", "4e", 0.3153, 0.5619, 0.9968], ["Cl", "4e", 0.3825, 0.2012, 0.8167]], "relaxed_in": "r²SCAN+rVV10", "before_relaxation": {"source": "a calculated one from the Alexandria database", "space_group": "P2_1/c", "cell": {"a": 10.226, "b": 7.679, "c": 10.817, "beta": 101.1}, "sites": [["Tl", "4e", 0.1809, 0.2456, 0.3939], ["Sb", "4e", 0.3213, 0.7147, 0.2011], ["Cl", "4e", 0.1042, 0.5395, 0.181], ["Cl", "4e", 0.1873, 0.5147, 0.6352], ["Cl", "4e", 0.3344, 0.6373, 0.9844], ["Cl", "4e", 0.4393, 0.1123, 0.7909]]}}, "notes_on_the_results": {"notes": ["DFT reaches this structure both by itself and after a learned potential has taken the relaxation's first steps. No distortion of lower symmetry was looked for, except any that an order of spins or orbitals brings, so the crystal may be unstable against one.", "The crystal's relaxation moved far from the starting structure.", "Through its 9 Cl, Tl shares faces with 3 Tl and 1 Sb, edges with 1 Tl and 2 Sb, and corners with 4 Tl and 4 Sb. Through its 5 Cl, Sb shares a face with 1 Tl, edges with 2 Tl, and corners with 4 Tl and 2 Sb (Sb–Cl–Sb 113°).", "No moments survive from a start with parallel spins.", "The band gap is indirect, from Γ to the zone-boundary point k = (0.5, 0, 0). The least direct gap lies at a point near k = (0.21, 0, 0.01). Here k is in the reciprocal axes of the conventional cell."], "on_the_method": {"known_error": "On compounds with a large volume per atom in our tests, it missed measured formation enthalpies by 0.06 eV per atom and volumes by 1.7% on average. Its competing phases and elements may have used any of our builds. Put on one zero, their energies agreed within 0.13 meV per atom in nine of ten, but about one magnetic run in fifty ended in another state."}}, "run_times": {"relaxation_and_ground_state": ["The learned potential PET-MAD, first guess at the structure, which DFT may not use (24 atoms): 38 s on 4 vCPUs (AMD EPYC).", "Our DFT code, r²SCAN+rVV10 single point, 2 runs (24 atoms, spin-polarised): 17 s (12 k-points) and 26 s (18 k-points) on 16 vCPUs (Intel Xeon).", "Our DFT code, r²SCAN+rVV10 single point (24 atoms, 12 k-points): 23 s on 4 vCPUs (Intel Xeon).", "Our DFT code, r²SCAN+rVV10 relaxation, 4 runs (24 atoms): from 13 s (12 k-points, 6 steps) to 65 s (18 k-points, 12 steps) on 16 vCPUs (Intel Xeon), summing to 2.3 min.", "Our DFT code, r²SCAN+rVV10 single point with band energies, 4 runs (24 atoms, 3×3×3 k-mesh): from 11 s (bands at 11 k-points) to 32 s (bands at 69 k-points) on 16 vCPUs (Intel Xeon), summing to 79 s.", "Our DFT code, r²SCAN+rVV10+SOC single point with band energies, 2 runs (24 atoms, 12 k-points): 31 s (bands at 15 k-points) and 44 s (with a search for the band edges over many further k-points) on 16 vCPUs (Intel Xeon).", "Together these used 94 vCPU-minutes."]}}